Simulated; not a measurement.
{"formula": "HfAuZn11", "space_group": "C2/m", "property": "relaxed structure and formation energy", "method": {"name": "r²SCAN", "program": "dft", "known_error": "On alloys and other crystals with few anions or none in our tests, it missed measured formation enthalpies by 0.05 eV per atom and volumes by 1.5% on average. Its competing phases and elements may have used any of our builds. Put on one zero, their energies agreed within 0.13 meV per atom in nine of ten, but about one magnetic run in fifty ended in another state."}, "notes": ["A learned potential took the relaxation's first steps, and DFT finished it. No distortion of lower symmetry was looked for, except any that an order of spins or orbitals brings, so the crystal may be unstable against one.", "The values with spin–orbit coupling rest on a further run, with no atom moved. All the others leave it out.", "The hull is built from a list of measured and predicted phases of these elements, in the same method. Most of those were relaxed by a learned potential and then loosely by DFT, which in a few left the potential's cell as it was.", "In our tests the cohesive energies of 22 transition metals missed by 0.4 eV per atom on average, and a compound carries its elements' errors in proportion.", "The states at the Fermi level are averaged over about 0.1 eV.", "A label such as Zn1 counts that element's sites, in the structure's order.", "The formation energy is relative to hcp Hf, fcc Au and hcp Zn.", "Our list of phases has no other structure of this formula, so none was compared."], "structure": {"cell": {"a": 5.159, "b": 12.215, "c": 6.666, "beta": 112.82}, "sites": [["Hf", "2a", 0, 0, 0], ["Au", "2d", 0, 0.5, 0.5], ["Zn", "2c", 0, 0, 0.5], ["Zn", "4e", 0.25, 0.25, 0], ["Zn", "8j", 0.1143, 0.3936, 0.2072], ["Zn", "8j", 0.1684, 0.1776, 0.3484]], "relaxed_in": "r²SCAN", "before_relaxation": {"source": "a calculated one from the Alexandria database", "space_group": "C2/m", "cell": {"a": 5.254, "b": 12.382, "c": 6.744, "beta": 112.89}, "sites": [["Hf", "2a", 0, 0, 0], ["Au", "2d", 0, 0.5, 0.5], ["Zn", "2c", 0, 0, 0.5], ["Zn", "4e", 0.25, 0.25, 0], ["Zn", "8j", 0.115, 0.3936, 0.2069], ["Zn", "8j", 0.1709, 0.1773, 0.3482]]}}, "values": {"formation_energy_eV_per_atom": -0.128, "energy_above_hull_meV_per_atom": 32, "cohesive_energy_eV_per_atom": 2.13, "band_gap_eV": 0.0, "states_at_fermi_level_per_eV_per_atom": 0.21, "unenhanced_sommerfeld_coefficient_mJ_per_K2_per_mol_of_atoms": 0.5, "density_g_per_cm3": 9.39, "volume_Å3_per_atom": 14.89, "magnetic_order": "none", "formation_energy_with_spin_orbit_eV_per_atom": -0.132, "band_gap_with_spin_orbit_eV": 0.0, "states_at_fermi_level_with_spin_orbit_per_eV_per_atom": 0.21, "dimensions_of_bonding": 3, "is_polar": false, "nearest_neighbours_Å": {"Zn–Zn": 2.49, "Au–Zn": 2.58, "Hf–Zn": 3.05}, "neighbours": {"Hf": "18 Zn at 3.05 to 3.33 Å and 2 Au at 3.33 Å", "Au": "10 Zn (2 at 2.58, 4 at 2.60 and 4 at 2.70 Å) and 2 Hf at 3.33 Å [icosahedron]", "Zn1": "8 Zn (4 at 2.54 and 4 at 2.68 Å), 2 Au at 2.58 Å and 2 Hf at 3.33 Å [icosahedron]", "Zn2": "10 Zn at 2.49 to 2.67 Å and 2 Hf at 3.31 Å [icosahedron]", "Zn3": "9 Zn at 2.49 to 2.94 Å, 1 Au at 2.60 Å and 2 Hf at 3.11 and 3.20 Å", "Zn4": "12 Zn at 2.57 to 3.23 Å, 1 Au at 2.70 Å and 1 Hf at 3.05 Å"}, "lowest_mixture_of_other_formulas": [{"formula": "Hf5Zn39", "space_group": "C2/m", "share_of_atoms": 0.645, "formation_energy_eV_per_atom": -0.155, "structure_is_by_analogy": true}, {"formula": "AuZn3", "space_group": "Pm-3n", "share_of_atoms": 0.308, "formation_energy_eV_per_atom": -0.18, "structure_is_from": "the Materials Project"}, {"formula": "HfZn12", "space_group": "I4/mmm", "share_of_atoms": 0.048, "formation_energy_eV_per_atom": -0.106, "structure_is_from": "Alexandria"}], "energy_above_that_mixture_meV_per_atom": 32}, "notes_on_the_results": {"notes": ["No lower state came from starting with parallel or opposed spins."]}, "run_times": {"relaxation_and_ground_state": ["The learned potential PET-MAD, first guess at the structure, which DFT may not use (13 atoms): 9 s on 4 vCPUs (AMD EPYC).", "r²SCAN single point, 2 runs (13 atoms): 13 s (48 k-points, spin-polarised) and 13 s (192 k-points, light settings) on 4 vCPUs (AMD EPYC).", "r²SCAN single point, 8 runs: from 6 s (13 atoms, 192 k-points, spin-polarised, light settings) to 31 s (26 atoms, 96 k-points, spin-polarised, light settings) on 16 vCPUs, summing to 2.5 min.", "r²SCAN relaxation (13 atoms, 240 k-points, 5 steps): 16 s on 16 vCPUs (Intel Xeon).", "r²SCAN single point with band energies (13 atoms, 240 k-points, bands at 338 k-points): 27 s on 16 vCPUs (Intel Xeon).", "r²SCAN single point with density of states (13 atoms, 108 k-points, 864-point k-mesh for the density of states): 9 s on 16 vCPUs (AMD EPYC).", "r²SCAN+SOC single point with density of states (13 atoms, 108 k-points, 864-point k-mesh for the density of states): 33 s on 16 vCPUs (AMD EPYC).", "Together these used 64 vCPU-minutes."]}}